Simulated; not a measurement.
{"formula": "Sb3AsS6", "space_group": "Pmc2_1", "property": "piezoelectric response", "method": {"name": "r²SCAN+rVV10, from the Berry phases and stresses of strained cells, the Born charges and the vibrations at Γ, at 0 K, with the response to a field in r²SCAN", "program": "dft", "known_error": "In our tests of r²SCAN on three crystals like wurtzite, d₃₃ was 2 to 20% from the measured one, and a soft crystal's coefficients, or those whose electrons' and atoms' parts largely cancel, can be much further off."}, "notes": ["The coefficients are the independent ones of one domain, in Voigt's notation, with x along a and y in the plane of a and b. e is for a held strain, and d for a free crystal.", "The values leave out spin–orbit coupling.", "The remaining notes are on the crystal's structure and ground state.", "Without spin–orbit coupling, a narrow gap in r²SCAN+rVV10 of a compound of Sb, Te, Hg or Tl can be too wide as well as too narrow."], "caution": "Some of these results are doubtful; see the notes after them.", "structure": {"cell": {"a": 3.765, "b": 11.055, "c": 11.539}, "sites": [["Sb", "2a", 0, 0.083, 0], ["Sb", "2a", 0, 0.2863, 0.32], ["Sb", "2b", 0.5, 0.2232, 0.6127], ["As", "2b", 0.5, 0.4294, 0.9163], ["S", "2a", 0, 0.0628, 0.6704], ["S", "2a", 0, 0.3145, 0.8452], ["S", "2a", 0, 0.3838, 0.5119], ["S", "2b", 0.5, 0.1324, 0.4167], ["S", "2b", 0.5, 0.1967, 0.0948], ["S", "2b", 0.5, 0.4496, 0.2571]], "relaxed_in": "r²SCAN+rVV10", "starting_structure": "a calculated one from the Materials Project"}, "values": {"largest_longitudinal_e_C_per_m2": 0.69, "largest_longitudinal_d_pC_per_N": null, "largest_shear_d_pC_per_N": null, "size_of_hydrostatic_d_pC_per_N": 5.4, "largest_longitudinal_g_mV_m_per_N": 52.0, "largest_thickness_coupling_k2_percent": 0.8, "largest_shear_thickness_coupling_k2_percent": null, "largest_clamped_film_e31f_C_per_m2": 1.02, "largest_harvesting_figure_GPa": 1.5, "e_C_per_m2": {"e15": -0.93, "e24": 0.04, "e31": -0.01, "e32": 0.1, "e33": 0.15}, "d_pC_per_N": null, "elastic_constants_GPa": {"C11": 103, "C12": 24.4, "C13": 17.9, "C22": 38.9, "C23": 15.2, "C33": 29.6, "C44": 14.8, "C55": 10.1, "C66": 31.1}}, "ground_state": {"method": "r²SCAN+rVV10", "program": "dft", "energy_above_hull_meV_per_atom": 20, "magnetic_order": "none"}, "notes_on_the_results": {"notes": ["Strain coefficients, for a free crystal, as calculated but too unsure to count: d₁₅ = −91.9, d₂₄ = 2.7, d₃₁ = −1.3, d₃₂ = 1.4 and d₃₃ = 5.3 pC/N.", "The longitudinal e is largest in size along (x, y, z) = (0.83, 0.00, 0.56), at −0.69 C/m². Of that, −0.07 comes from the electrons with the atoms held, and −0.62 from the atoms' shifts, to which the vibration at 42 cm⁻¹ (89% Sb, by kinetic energy) gives −1.30.", "A plate's most nearly longitudinal thickness vibration has a coupling k² of up to 0.8%, with the plate's normal along (x, y, z) = (0.55, 0.00, 0.84). Along it, the static permittivity with the cell held is 61.7, and the stiffness against stretching is 40 GPa. A shear thickness vibration's k² is too unsure to count as a result, since a small error in the forces would change it by more than a quarter.", "In a film that its substrate holds in the plane, the transverse coefficient e₃₁,f, which is the charge on its faces for a stretch in the plane, is up to 1.02 C/m² in size, with the film's normal along (x, y, z) = (0.76, 0.00, 0.65). The harvesting figure e₃₁,f²/ε is up to 1.5 GPa, with the normal along (x, y, z) = (0.52, 0.00, 0.85), where the film's relative permittivity is 57.0.", "The strain coefficients d are too unsure to count one by one, since together they would change by more than a quarter with C₁₁, C₂₂, … C₆₆ each 1 GPa stiffer and the vibrations stiffer by their likely error. Most of that change comes from the vibrations, the lowest of which is at 27 cm⁻¹. So stiffened, the largest longitudinal d would be 25.4 pC/N and the largest shear coefficient would be 67.2 pC/N. A plate's largest voltage coefficient g is less sensitive, and is 52.0 mV m/N in size, with the field along c. The hydrostatic coefficient, which is the polarisation that an equal pressure on all sides gives, is less sensitive, and is 5.4 pC/N in size. For a field along the polar axis, in whichever sense gives the larger result, the least of the three principal strain coefficients is −1.3 pC/N.", "Those oversensitive figures came out as follows: the shear k² 5.1%, the largest longitudinal d 34.9 pC/N and the largest shear coefficient 91.9 pC/N."]}, "run_times": {"this_property": ["r²SCAN+rVV10 finite-difference Γ-point phonons with their ground state, 2 runs (20 atoms): 12 min (48 k-points) and 20 min (216 k-points) on 16 vCPUs (AMD EPYC).", "r²SCAN DFPT permittivity and Born charges with their ground state (20 atoms, 48 k-points, 320-point k-mesh for the field's response in a reduced basis): 8.0 min on 16 vCPUs (AMD EPYC).", "r²SCAN DFPT permittivity and Born charges with their ground state (20 atoms, 216 k-points, 864-point k-mesh for the field's response in a reduced basis): 14 min on 32 vCPUs (AMD EPYC).", "r²SCAN+rVV10 single point with Berry-phase polarisation, 7 runs (20 atoms, 81 k-points): 53 s to 2.9 min each on 16 vCPUs, summing to 8.7 min.", "Together these used 20 vCPU-hours."]}}